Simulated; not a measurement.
{"formula": "BiF3", "space_group": "Cmcm", "property": "band gap", "method": {"name": "HSE06, without phonons or spin–orbit coupling, but for the values that name the coupling", "program": "dft", "known_error": "In our tests on 56 compounds of Tl, Pb or Bi, HSE06 without spin–orbit coupling missed the measured gap by 0.5 eV on average, and was usually too wide."}, "notes": ["HSE06's band edges were sought on its k-mesh, at points where the ground state's bands lie at or near their edges, and where its own levels pointed to a narrower gap. So a place that symmetry doesn't fix is usually taken from those bands, and is only rough.", "The change that spin–orbit coupling makes to the gap is from HSE06 made self-consistent with it.", "In our tests on 16 gaps under 4 eV, HSE06 with the coupling was 0.2 eV narrower than measured on average, and it can be 1 eV narrower in an ionic crystal.", "Coordinates of k are in the reciprocal axes of the conventional cell."], "caution": "The crystal's structure or ground state is in some doubt; see the notes after the results.", "structure": {"cell": {"a": 3.818, "b": 7.868, "c": 7.248}, "sites": [["Bi", "4c", 0, 0.2494, 0.25], ["F", "4c", 0, 0.968, 0.25], ["F", "8f", 0, 0.3358, 0.5732]], "relaxed_in": "r²SCAN", "starting_structure": "a calculated one from the Alexandria database"}, "values": {"band_gap_eV": 6.4, "gap_type": "direct", "valence_top_at": "near k = (0, 1, 0.27)", "conduction_bottom_at": "near k = (0, 1, 0.27)", "least_direct_gap_eV": 6.4, "band_gap_with_spin_orbit_eV": 5.52, "least_direct_gap_with_spin_orbit_eV": 5.52}, "ground_state": {"method": "r²SCAN", "program": "dft", "energy_above_hull_meV_per_atom": 10, "band_gap_eV": 5.49, "band_gap_with_spin_orbit_eV": 4.61, "magnetic_order": "none"}, "notes_on_the_results": {"notes": ["The remaining notes are on the crystal's structure and ground state.", "The crystal lies 10 meV per atom above another structure of this formula, in space group Pnma."]}, "run_times": {"this_property": ["HSE06 single point with band energies, 2 runs (8 atoms, 75 k-points): 10 s (bands at 4 k-points) and 11 s (bands at 8 k-points) on 16 vCPUs (AMD EPYC).", "HSE06+SOC single point with band energies (8 atoms, 75 k-points, bands at 4 k-points): 50 s on 16 vCPUs (AMD EPYC).", "Together these used 19 vCPU-minutes."]}}